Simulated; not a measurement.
{"formula": "Ba2U2O7", "space_group": "Imma", "property": "magnetic ordering temperature, exchange couplings and magnons", "method": {"name": "r²SCAN+U (U = 1 eV on uranium) fit to collinear orders' energies, with a classical Monte Carlo", "program": "The DFT code and UppASD 6.0.2", "known_error": "Our tests had too few crystals with such spins to give its error."}, "notes": ["These values belong to the calculated collinear order, which may well not be the real one, and another order would have others.", "The couplings are from the energies of collinear orders, with the relaxed crystal held. 14 runs were made, in cells of up to 44 atoms. The k-meshes have 15 to 27 points.", "The Curie–Weiss temperature is much rougher than an ordering temperature, and can have the wrong sign where couplings compete.", "With the same couplings, quantum spins S would have mean-field and Curie–Weiss temperatures (S + 1)/S times as large as these classical ones.", "With a U the couplings and magnons may still be too strong. Classical spins order too low, which can hide that in the temperature.", "An element's sites are numbered as they come in the structure.", "The remaining notes are on the crystal's structure and ground state.", "The ground state's moments on uranium are the spins alone, without the orbital moments that spin–orbit coupling brings. The real moments on uranium, and their order, may be quite different, or they may vanish.", "In our tests on UO₂, CeO₂ and CeF₃, the gap in r²SCAN+U was about 1 to 3 eV too narrow (against the measured gaps in Chen and Kaltsoyannis, J. Phys. Chem. C 126, 11426, 2022; Lukens et al., Chemical Science, 2023; and Itoh et al., Journal of Luminescence, 2009).", "With spin–orbit coupling a gap in r²SCAN+U is usually too narrow, so it needn't be nearer the real one than the gap without.", "r²SCAN+U can choose the wrong magnetic order, or give one to a crystal that really has none."], "caution": "The crystal's structure or ground state is in some doubt; see the notes after the results.", "structure": {"cell": {"a": 8.188, "b": 11.339, "c": 8.224}, "sites": [["Ba", "4a", 0, 0, 0], ["Ba", "4c", 0.25, 0.25, 0.25], ["U", "4b", 0, 0, 0.5], ["U", "4d", 0.25, 0.25, 0.75], ["O", "4e", 0, 0.25, 0.8391], ["O", "8h", 0, 0.0933, 0.2844], ["O", "16j", 0.2046, 0.119, 0.567]], "relaxed_in": "r²SCAN+U (U = 1 eV on uranium)", "starting_structure": "a calculated one from the Materials Project"}, "values": {"curie_temperature_K": null}, "measured": ["The measured magnetic order is antiferromagnetic, with canted moments, by magnetic susceptibility, at low temperature (Nakamura et al., Journal of Solid State Chemistry, 2011).", "The measured Néel temperature is 19 K, by magnetic susceptibility (Nakamura et al., Journal of Solid State Chemistry, 2011).", "A real order can be non-collinear, or repeat over a longer distance than any of the few arrangements that are calculated."], "ground_state": {"method": "r²SCAN+U", "program": "dft", "energy_above_hull_meV_per_atom": 0, "magnetic_order": "ferrimagnetic", "kind_of_order_is_decided_in_this_method": false}, "notes_on_the_results": {"notes": ["Because of the f moments of U, none of the figures below is given as a value.", "They are fitted to E = −Σ J e·e over pairs of unit vectors, so a positive J favours parallel spins. There are 7 couplings, out to 7.1 Å, which take in those of longer bonds. Of the couplings, 3 are too small to tell from none, and taken as none. The fit misses the energies by 0.01 meV per spin, where those energies span 2.7 meV per spin. The spins are U1 1.0 and U2 1.0 μB, by the orders' net moments. Spin–orbit coupling is left out, and the functional describes the f moments of U badly, so what follows may be far from the truth.", "The chief couplings in meV, each with the first atom's number of such neighbours and how their spins lie: U1–U2 −0.69 (4 at 4.06 Å, opposed), +0.02 (4 at 7.09 Å, opposed); U2–U2 −1.09 (2 at 4.09 Å, parallel); U1–U1 −0.04 (2 at 5.67 Å, parallel).", "All of one atom's couplings add up to: U1 +2.63, U2 +0.51 meV. In such a sum each counts as positive where it favours this order. In the model, parallel spins lie 2.7 meV per spin above this order, with the structure held.", "Cooled in UppASD, the model ends in a spiral or canted state, 0.20 meV per spin below this order. That gain is 20.2% of the cooled state's energy. In that state the U1–U2 pairs at 4.06 Å that are opposed in this order have a mean cosine of −0.65, and the U2–U2 pairs at 4.09 Å that are parallel in this order have a mean cosine of −0.17.", "In a classical Monte Carlo (UppASD) the cooled state orders at 1.9 K, against 8.5 K in mean field. That state isn't the collinear order that was calculated. Many other orders have almost the same energy, and the order in which the simulated sample began may only be frozen in, so the Monte Carlo's figure is an upper bound. The Curie–Weiss temperature is −15 K.", "The remaining notes are on the crystal's structure and ground state.", "The magnetic order is undecided, since the lowest states are too close to rank with confidence. Its opposed U moments are equal, as in an antiferromagnet, and it counts as ferrimagnetic only because no symmetry relates their sites."]}, "run_times": {"this_property": ["r²SCAN+U single point, 4 runs (22 atoms, 3×3×3 k-mesh, spin-polarised): 61 to 86 s each on 4 vCPUs (AMD EPYC), summing to 4.8 min.", "r²SCAN+U single point, 10 runs (spin-polarised): from 36 s (22 atoms, 3×3×3 k-mesh) to 82 s (44 atoms, 15 k-points) on 16 vCPUs (AMD EPYC), summing to 12 min.", "UppASD, classical Heisenberg Monte Carlo temperature scan with the model's ground state (4 spins and 20 couplings per cell, supercells of some thousands of spins): 22 s on 16 vCPUs (Intel Xeon).", "Together these used 3.5 vCPU-hours."]}}